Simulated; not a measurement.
{"material": "amorphous Si₆₇C₃₃ at 2.376 g/cm³", "family": "covalent amorphous films", "design": {"base": "Si", "second": "C", "second_percent": 33, "third": null, "third_percent": 0, "fourth": null, "fourth_percent": 0, "packing": 96}, "nominal_atomic_percent": {"C": 33.0, "Si": 67.0}, "method": "One cell of this glass, which learned potentials quenched from the melt and DFT then relaxed. One cell's values scatter about the glass's. Springs hindered gas molecules from forming while it was hot, and where there is Si they also hinder any O from bonding to C or H. The density is an input. So fast a quench leaves far more dangling bonds than a real film has, and the composition may really crystallise or unmix. VASP then calculated the cells in r²SCAN+rVV10 at one k-point, without spin. A cell counts as relaxed if no force is over 0.15 eV/Å. A learned potential proposes how the ions follow a strain or a field, and directions in which it slides are pinned. That can leave one cell's modulus a fifth too high. The moduli are Voigt's averages, an upper bound. Neighbours are counted within 0.4 Å of the sum of their covalent radii but not across four-membered rings, and their means are over the atoms other than hydrogen. The mean bond length averages each kind of bond's median, and leaves out bonds to hydrogen. The formation energy is from the elements' crystals and molecules, whose runs had their own cutoff and k-meshes, with no correction. The electrons' responses are plain r²SCAN's. The spectrum is of independent electrons on a finer mesh, with the empty bands raised by HSE06's shift. The index is at 633 nm, from ε∞ in a finite field, with that spectrum's dispersion. A defect's absorption can pull a cell's index below √ε∞.", "check_against_measurements": {"summary": "Against measurements on deposited films, at their measured densities, this method's mean error, and its root-mean-square error in a change, were: Young's modulus 15% high and 31% (9 cases, and 4 with no value); index 31% high and 76% (10 cases, and 7 with no value); dielectric constant κ 4% low and 23% (13 cases, and 1 with no value). Over amorphous materials of all sorts, they were 1% high and 2% for 50 bond lengths, and 1% high and 13% for 53 coordination numbers. The index did no better than predicting no change. No formation energy or thermal conductivity was compared.", "properties": {"Young's modulus": {"bar": "missed, with an error in a change of 31%, against a bar of 22% and 143% for predicting no change", "least_change_taken_as_resolved": "37%"}, "dielectric constant κ": {"bar": "missed, with an error in a change of 23%, against a bar of 15% and 40% for predicting no change", "least_change_taken_as_resolved": "27%"}, "mean bond length": {"bar": "missed, with an error in a change of 2.7% among films, against a bar of 2% and 22% for predicting no change", "least_change_taken_as_resolved": "4%"}, "mean coordination number": {"bar": "missed, with an error in a change of 13% (15% among films), against a bar of 10% and 69% for predicting no change", "least_change_taken_as_resolved": "17%"}}, "failed": {"refractive index": "an error in a change of 76%, against a bar of 3.5% and 18% for predicting no change"}}, "atoms_in_the_cell": {"C": 33, "Si": 67}, "density_g_per_cm3": 2.376, "youngs_modulus_gpa": 163.874, "mean_coordination": 3.84, "mean_bond_length_angstrom": 2.076, "formation_energy_ev_per_atom": 0.285, "pressure_gpa": -5.013, "static_dielectric_constant": 16.602, "refractive_index": 3.474, "bulk_modulus_gpa": 87.353, "shear_modulus_gpa": 69.009, "electronic_dielectric_constant": 12.342, "hse06_gap_between_levels_at_gamma_ev": 0.775, "failures": [], "structure_from_the_learned_potential": {"cubic_cell_side_angstrom": 11.677, "positions_angstrom": {"C": [[6.486, 10.619, 1.275], [4.114, 10.018, 11.506], [11.538, 9.821, 4.27], [5.121, 2.728, 8.42], [7.795, 3.995, 6.077], [8.111, 1.582, 1.939], [1.367, 9.448, 10.584], [8.792, 0.136, 8.549], [9.014, 10.461, 2.928], [10.13, 4.728, 10.901], [11.118, 0.392, 6.546], [1.613, 2.344, 7.555], [3.751, 5.005, 0.135], [2.547, 7.202, 0.965], [5.724, 7.457, 0.711], [0.022, 11.255, 1.211], [3.051, 4.917, 8.653], [3.881, 7.4, 9.893], [10.861, 1.115, 3.536], [10.148, 2.85, 8.117], [9.003, 11.386, 11.465], [7.866, 2.662, 10.238], [4.587, 5.691, 2.962], [1.075, 6.152, 10.532], [8.532, 5.652, 8.345], [1.159, 2.979, 10.399], [6.394, 9.253, 10.046], [1.11, 4.003, 1.177], [3.025, 0.508, 9.533], [10.322, 2.199, 0.517], [6.079, 0.505, 10.184], [6.049, 5.2, 10.125], [11.582, 0.347, 9.698]], "Si": [[10.707, 10.259, 5.858], [5.822, 10.753, 11.197], [7.983, 8.266, 10.343], [6.016, 3.238, 10.123], [6.996, 6.327, 11.418], [9.972, 1.137, 5.188], [11.437, 5.692, 3.765], [9.468, 7.26, 8.81], [5.686, 11.431, 6.982], [8.382, 8.62, 3.174], [6.281, 11.674, 4.632], [1.807, 8.507, 2.034], [10.94, 6.259, 10.335], [1.451, 1.45, 9.3], [9.545, 4.549, 2.898], [6.021, 9.404, 8.192], [3.399, 3.333, 7.705], [8.76, 4.96, 0.674], [4.781, 2.251, 2.384], [5.18, 11.396, 2.513], [9.154, 3.925, 9.387], [1.3, 4.02, 3.045], [3.288, 10.385, 1.564], [11.156, 5.374, 6.048], [0.937, 7.229, 6.403], [1.953, 5.489, 0.443], [9.891, 2.203, 2.359], [4.793, 0.933, 8.977], [8.761, 5.589, 6.468], [4.964, 8.42, 10.959], [0.121, 3.697, 7.626], [11.43, 3.508, 11.602], [2.185, 7.691, 10.714], [7.568, 4.082, 4.216], [6.886, 2.042, 3.309], [4.71, 7.497, 8.14], [3.078, 6.147, 7.121], [11.109, 8.685, 7.623], [4.177, 4.495, 5.751], [8.933, 2.645, 6.609], [7.566, 7.347, 5.05], [3.676, 4.162, 3.484], [9.706, 9.668, 11.058], [7.909, 0.693, 10.043], [6.077, 3.899, 7.075], [10.704, 0.517, 11.538], [4.39, 3.208, 0.245], [1.385, 4.617, 9.417], [8.17, 11.411, 1.498], [6.603, 8.771, 1.76], [0.243, 9.532, 0.53], [0.966, 1.698, 3.713], [7.787, 0.663, 7.212], [10.854, 10.958, 2.947], [4.195, 5.557, 10.096], [2.127, 2.56, 0.312], [1.663, 0.5, 1.589], [4.265, 6.406, 1.336], [11.564, 10.073, 9.546], [6.594, 5.749, 8.443], [2.789, 10.684, 10.459], [10.408, 0.89, 8.316], [5.951, 5.812, 4.112], [8.539, 10.938, 4.726], [0.973, 1.346, 6.118], [8.451, 2.684, 0.366], [0.672, 8.194, 4.124]]}}, "structure_relaxed_by_dft": {"cubic_cell_side_angstrom": 11.677, "positions_angstrom": {"C": [[6.482, 10.629, 1.265], [4.108, 10.003, 11.51], [11.574, 9.852, 4.285], [5.121, 2.732, 8.409], [7.791, 4.019, 6.069], [8.107, 1.592, 1.948], [1.346, 9.439, 10.586], [8.756, 0.127, 8.532], [9.03, 10.478, 2.919], [10.13, 4.713, 10.889], [11.111, 0.404, 6.557], [1.604, 2.307, 7.591], [3.76, 4.995, 0.161], [2.544, 7.2, 0.963], [5.734, 7.459, 0.71], [0.012, 11.258, 1.203], [3.053, 4.91, 8.683], [3.875, 7.392, 9.89], [10.883, 1.154, 3.534], [10.129, 2.852, 8.116], [8.986, 11.391, 11.467], [7.848, 2.658, 10.238], [4.68, 5.686, 2.952], [1.061, 6.152, 10.538], [8.515, 5.667, 8.335], [1.165, 2.963, 10.414], [6.382, 9.256, 10.019], [1.122, 3.988, 1.187], [3.012, 0.489, 9.541], [10.311, 2.202, 0.513], [6.07, 0.521, 10.214], [6.047, 5.197, 10.136], [11.552, 0.343, 9.712]], "Si": [[10.674, 10.255, 5.858], [5.817, 10.749, 11.199], [7.978, 8.273, 10.359], [6.004, 3.234, 10.132], [6.993, 6.332, 11.421], [9.965, 1.166, 5.171], [11.454, 5.661, 3.788], [9.434, 7.291, 8.809], [5.663, 11.433, 6.953], [8.457, 8.612, 3.064], [6.302, 0.002, 4.597], [1.79, 8.489, 2.051], [10.93, 6.254, 10.351], [1.421, 1.422, 9.323], [9.565, 4.534, 2.895], [6.011, 9.398, 8.159], [3.366, 3.306, 7.721], [8.768, 4.983, 0.681], [4.792, 2.225, 2.374], [5.157, 11.367, 2.487], [9.132, 3.916, 9.382], [1.342, 4.022, 3.059], [3.259, 10.338, 1.566], [11.181, 5.376, 6.072], [0.953, 7.233, 6.426], [1.965, 5.478, 0.462], [9.9, 2.204, 2.347], [4.796, 0.93, 9.004], [8.789, 5.622, 6.448], [4.963, 8.41, 10.955], [0.097, 3.69, 7.626], [11.429, 3.5, 11.613], [2.187, 7.69, 10.71], [7.565, 4.08, 4.211], [6.888, 2.053, 3.323], [4.708, 7.487, 8.133], [3.081, 6.134, 7.12], [11.103, 8.691, 7.616], [4.043, 4.37, 5.79], [8.937, 2.665, 6.573], [7.612, 7.468, 5.057], [3.733, 4.152, 3.488], [9.693, 9.668, 11.067], [7.905, 0.662, 10.047], [6.053, 3.961, 7.029], [10.684, 0.519, 11.541], [4.405, 3.2, 0.255], [1.395, 4.584, 9.434], [8.164, 11.427, 1.501], [6.572, 8.779, 1.811], [0.231, 9.506, 0.553], [1.019, 1.694, 3.69], [7.764, 0.7, 7.202], [10.865, 10.977, 2.951], [4.195, 5.556, 10.123], [2.143, 2.555, 0.318], [1.671, 0.485, 1.567], [4.271, 6.417, 1.34], [11.53, 10.073, 9.545], [6.579, 5.759, 8.451], [2.776, 10.657, 10.468], [10.386, 0.904, 8.319], [6.163, 5.925, 3.93], [8.569, 10.937, 4.74], [0.989, 1.321, 6.147], [8.435, 2.696, 0.367], [0.661, 8.198, 4.132]]}}, "run_times": ["melt and quenches on learned NEPs in LAMMPS, and an anneal on PET-MAD-S 1.6, 6 runs (100 atoms): 2,255 to 2,467 s each on 4 vCPUs (Intel Xeon).", "r²SCAN+rVV10 relaxation in VASP, 6 runs (100 atoms): 475 to 924 s each on 16 vCPUs (AMD EPYC, Intel Xeon).", "r²SCAN response to a field in VASP, with no result: 48 s on 16 vCPUs (Intel Xeon).", "r²SCAN+rVV10 elastic constants in VASP, 6 runs (100 atoms): 916 to 1,349 s each on 16 vCPUs (AMD EPYC, Intel Xeon).", "HSE06 levels in VASP, 4 runs (100 atoms): 89 to 227 s each on 16 vCPUs (AMD EPYC, Intel Xeon).", "r²SCAN optical spectrum in VASP, 4 runs (100 atoms): 288 to 1,247 s each on 16 vCPUs (AMD EPYC, Intel Xeon).", "r²SCAN response to a field in VASP, 3 runs (100 atoms): 2,238 to 2,607 s each on 16 vCPUs (AMD EPYC, Intel Xeon).", "r²SCAN+rVV10 force constants in VASP, 3 runs (100 atoms): 478 to 778 s each on 16 vCPUs (AMD EPYC)."]}